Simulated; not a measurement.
{"formula": "AgBi2SbS6", "space_group": "R3", "property": "surface energy and band edges", "of": {"face": "(0 1 -1 2)", "terminations": ["S, with Bi at 0.32 Å beneath it as cut", "S, with Ag at 1.77 Å beneath it as cut"]}, "method": {"name": "r²SCAN+rVV10 on a slab", "program": "dft"}, "notes": ["The cut parts a slightly buckled plane of atoms, and a face that ends in the whole plane can have very different values.", "The cut breaks 8.2 Bi–S (2.75 to 2.90 Å) and 2.0 Ag–S (2.45 Å) bonds per nm², for the two new faces together.", "The slab's two sides differ, so its energy and stress are their means, and any pair of numbers is in the order of the terminations.", "The slab is bare and stoichiometric. A learned potential (PET-OMat) chose its cut.", "The values leave out spin–orbit coupling.", "The remaining notes are on the crystal's structure and ground state.", "r²SCAN+rVV10 puts Cu's and Ag's filled d levels too high, so such a compound's gap is typically 0.6 to 1.1 eV too narrow, and can close."], "caution": "Some of these results are doubtful; see the notes after them.", "structure": {"cell": {"a": 6.931, "c": 17.429}, "sites": [["Ag", "3a", 0, 0, 0], ["Bi", "3a", 0, 0, 0.2288], ["Bi", "3a", 0, 0, 0.7499], ["Sb", "3a", 0, 0, 0.4355], ["S", "9b", 0.0057, 0.4038, 0.1815], ["S", "9b", 0.0588, 0.6799, 0.0072]], "relaxed_in": "r²SCAN+rVV10", "starting_structure": "a calculated one from the Alexandria database", "slab": {"atoms": 50, "thickness_A": 24.7, "surface_cell": {"a": 6.93, "b": 7.05, "gamma": 90.0}}}, "values": {"mean_surface_energy_J_per_m2": null, "ionisation_energy_eV": null, "electron_affinity_eV": null}, "ground_state": {"method": "r²SCAN+rVV10", "program": "dft", "energy_above_hull_meV_per_atom": 69, "magnetic_order": "none"}, "notes_on_the_results": {"notes": ["As cut, the slab has an electric field inside, from a polar cut or from charge that passes between its sides, and it wasn't relaxed. Another termination of this face needn't have one. Such a field tilts a slab's levels, and makes its energy depend on its thickness. So its figures are unreliable, and none is given as a value."], "on_the_method": {"known_error": "None applies, since it gives no value."}}, "run_times": {"this_property": ["The learned potential PET-OMat, first guess at the structure, which DFT may not use (10 atoms): 11 s on 4 vCPUs (Intel Xeon).", "The learned potential PET-OMat, screening and relaxations of candidate slabs, 4 runs (at most 128 atoms): from 65 s (1 face) to 7.3 min (14 faces) on 16 vCPUs, summing to 11 min.", "r²SCAN+rVV10 single point, 27 runs: from 12 s (30 atoms, 9 k-points, cell with vacuum) to 6.6 min (50 atoms, 64 k-points, cell with vacuum) on 16 vCPUs, summing to 47 min.", "r²SCAN+rVV10 single point, 4 runs (10 atoms): from 21 s to 38 s (both of those: 150 k-points) on 4 vCPUs (AMD EPYC), summing to 2.2 min.", "r²SCAN+rVV10 relaxation in a fixed cell, 5 runs (cell with vacuum): from 57 s (30 atoms, 16 k-points, 8 steps) to 6.0 min (50 atoms, 16 k-points, 8 steps) on 16 vCPUs (Intel Xeon), summing to 13 min.", "r²SCAN+rVV10 single point with band energies, 2 runs (bands at 20 k-points, cell with vacuum): 74 s (40 atoms, 20 k-points) and 2.6 min (50 atoms, 64 k-points) on 16 vCPUs (Intel Xeon).", "r²SCAN+rVV10 single point with band energies, 2 runs (10 atoms, bands at 1 k-point): 13 s (4×4×4 k-mesh) and 14 s (98 k-points) on 4 vCPUs (AMD EPYC).", "HSE06 single point with band energies (10 atoms, 4×4×4 k-mesh, bands at 2 k-points): 36 s on 16 vCPUs (AMD EPYC).", "HSE06 single point, 3 runs: from 18 s (10 atoms, 4×4×4 k-mesh) to 99 s (30 atoms, 9 k-points, cell with vacuum) on 16 vCPUs, summing to 3.6 min.", "Together these used 21 vCPU-hours.", "These runs were for 8 cuts of its faces together."]}}